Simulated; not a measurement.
{"what": "The passage of one Ni atom through monolayer 1H-MoS₂ with O in place of one S of the upper face.", "series": ["Metals through monolayer 1H-MoS₂ with O in place of one S of the upper face (the metal changes)", "Ni through openings in monolayer 1H-MoS₂ (the opening changes)", "Ni through sheets with O in place of one chalcogen of the upper face (the sheet changes)"], "method": "Plane-wave PAW DFT in our DFT code, with a smooth cutoff about 540 eV, Gaussian smearing of 0.01 eV, a dipole correction and a search for lower electronic states at each minimum and top. Structures, and every value that names no other method, are from r²SCAN+rVV10 on Γ alone, at its own lattice constant. The values of HSE06+rVV10, rev-vdW-DF2, RPBE are single points at those structures, and not their own minima or saddles. HSE06's rVV10 has our DFT code's own fitted damping. RPBE has no dispersion. Each value under energies includes the change that r²SCAN+rVV10 gave on a Γ-centred 3×3 k-mesh. The periodic cell is neutral, with one guest, and the sheet free-standing, with no substrate, metal film or field. Energies are static, with no zero-point or thermal terms, and with collinear spin and no spin–orbit coupling.", "search": "The learned potential PET-MAD-S 1.6 proposed the structures: it dropped the atom on up to ten spots of each face (or of one, where they're alike) and put it at 16 random places in the sheet, all within 2.4 Å of the defect's middle, and relaxed 14 ways through, of which 3 had their minima relaxed in DFT. The minima and tops given here were then relaxed in r²SCAN+rVV10, with every atom free and the cell fixed, the tops by a climbing elastic band. The atom was also dropped into the widest channel in r²SCAN+rVV10 itself. The path is the lowest over all those hops, which may be joined through copies by symmetry. Hops that looked far lower than the highest weren't climbed. No path was tried on which the atom stays behind in place of one of the sheet's, so a lower route may exist.", "lab_check": "The barriers are unchecked, as we found no measured one for a metal's passage through a known opening. Against related measurements, mostly on supported sheets or bulk crystals, r²SCAN+rVV10 missed two of our marks. Taking a top under the free atom's energy plus 0.3 eV as passable, it gave 4 of 5 reported outcomes (3 of them inferred with DFT's help), but not the only one that was blocked, Au at bilayer silica. For K on graphene it gave a binding 46% (0.46 eV) stronger, and a height just over 7% lower, than those on graphite, against marks of 25% and 7%. It met our marks on 6 bond lengths in graphene's holes (1.2% off on average; 4 are EXAFS fits of N-doped carbon powders) and on adatoms' sites and magnetism (5 of 6 right, but not Co's site).", "known_errors": "The search can miss a lower path or minimum. A second one, with other random starts and twice the effort, moved 5 of 58 random cases' barriers by over 0.1 eV: one down by 0.4 eV (53%), and four up by 8 to 14%. Another learned potential led DFT to a barrier over 0.1 eV lower in 2 of 27 (by 4 to 5%), and to such a deeper minimum in 1 of 28 (by 7% of its binding). Cells about twice as large moved 10 barriers by 0.05 eV on average (1.5% of their mean, but 45% of the smallest), and their binding energies by up to 7%, though the cases that depend most on the k-mesh weren't among them. In 4 cases VASP, on the same structures, differed by up to 0.02 eV in the barrier (at most 8%) and up to 0.13 eV in the binding energy (29% of that one).", "definitions": "A minimum counts if the guest has pulled none of the sheet's atoms from its place and lies within 3.2 Å of the defect's axis, or else only where no other was found. A landing is the lowest such one that an atom dropped from that side relaxed into, which can lie within the sheet, or at which the proposed paths stopped at over 2.1 Å from the middle on that side, if the way from there has the same top. A barrier is the path's top over that landing, so it leaves out the energy to get away again afterwards. The binding energy is the free atom's and the empty sheet's, less that of the deepest minimum that counts, which needn't lie on the path. A height is over the sheet's middle plane, as that lies about the atom. The solid metal is fcc Ni.", "empty_sheet": {"cell": "Mo27S53O1", "unstrained_lattice_constant_A": 3.172, "faces_are_alike": false, "widest_straight_channel_radius_to_the_nuclei_A": 1.78, "cell_moment_muB": {"r²SCAN+rVV10": 0.0, "HSE06+rVV10": 0.0, "rev-vdW-DF2": 0.0, "RPBE": 0.0}, "highest_filled_and_lowest_empty_level_from_the_upper_vacuum_eV": {"r²SCAN+rVV10": [-6.13, -4.46], "HSE06+rVV10": [-6.46, -4.34]}, "about": "This is the lowest form that was found from starts near the plain cut. One whose atoms have hopped to other sites could be lower.", "largest_move_as_the_opening_relaxed_A": 0.18}, "free_atom_moment_muB": {"r²SCAN+rVV10": 2.0, "HSE06+rVV10": 2.0, "rev-vdW-DF2": 2.0, "RPBE": 2.0}, "energies": {"barrier_from_above_eV": {"r²SCAN+rVV10": 3.7, "HSE06+rVV10": 3.63, "rev-vdW-DF2": 3.73, "RPBE": 3.98}, "barrier_from_below_eV": {"r²SCAN+rVV10": 4.2, "HSE06+rVV10": 4.13, "rev-vdW-DF2": 4.2, "RPBE": 4.5}, "binding_energy_eV": {"r²SCAN+rVV10": 3.27, "HSE06+rVV10": 2.3, "rev-vdW-DF2": 3.41, "RPBE": 2.65}, "top_over_the_free_atom_eV": {"r²SCAN+rVV10": 0.94, "HSE06+rVV10": 1.83, "rev-vdW-DF2": 0.78, "RPBE": 1.85}, "deepest_minimum_over_the_solid_metal_eV": {"r²SCAN+rVV10": 1.58}, "top_over_the_solid_metal_eV": {"r²SCAN+rVV10": 5.78}, "deepest_minimum_over_an_adatom_on_the_perfect_sheet_eV": {"r²SCAN+rVV10": 0.01, "HSE06+rVV10": 0.01, "rev-vdW-DF2": 0.01, "RPBE": 0.0}, "top_over_an_adatom_on_the_perfect_sheet_eV": {"r²SCAN+rVV10": 4.21, "HSE06+rVV10": 4.14, "rev-vdW-DF2": 4.21, "RPBE": 4.5}}, "agreement": {"barrier_from_above": "The 4 functionals span 0.35 eV (9% of r²SCAN+rVV10's value), and agree on the sign.", "binding_energy": "The 4 functionals span 1.11 eV (34% of r²SCAN+rVV10's value), and agree on the sign.", "top_over_the_free_atom": "The 4 functionals span 1.07 eV (114% of r²SCAN+rVV10's value), and agree on the sign."}, "rates": {"about": "log₁₀ of the passages a second of an atom at the upper landing, by Arrhenius's law with an assumed, and not calculated, attempt frequency of 10¹³ per second. It leaves out getting away on the far side, and the atom's leaving by easier ways.", "at_100_C": {"r²SCAN+rVV10": -37.0, "HSE06+rVV10": -36.0, "rev-vdW-DF2": -37.4, "RPBE": -40.8, "spread_in_decades": 4.7}, "at_400_C": {"r²SCAN+rVV10": -14.7, "HSE06+rVV10": -14.2, "rev-vdW-DF2": -14.9, "RPBE": -16.8, "spread_in_decades": 2.6}}, "landing_from_above": {"height_A": 2.36, "nearest_neighbours_A": {"O": [2.03], "S": [2.09, 2.09], "Mo": [2.42]}, "guest_hirshfeld_moment_muB": 0.0, "guest_bader_charge_e": 0.5, "largest_move_of_a_sheet_atom_A": 0.1, "cell_moment_muB": {"r²SCAN+rVV10": 0.0, "HSE06+rVV10": 0.0, "rev-vdW-DF2": 0.0, "RPBE": 0.0}, "highest_filled_and_lowest_empty_level_from_the_upper_vacuum_eV": {"r²SCAN+rVV10": [-5.45, -4.28], "HSE06+rVV10": [-5.94, -4.17]}}, "landing_from_below": {"height_A": -2.52, "nearest_neighbours_A": {"S": [2.1, 2.1, 2.1], "Mo": [2.52]}, "guest_hirshfeld_moment_muB": 0.0, "guest_bader_charge_e": 0.42, "largest_move_of_a_sheet_atom_A": 0.09, "cell_moment_muB": {"r²SCAN+rVV10": 0.0, "HSE06+rVV10": 0.0, "rev-vdW-DF2": 0.0, "RPBE": 0.0}, "highest_filled_and_lowest_empty_level_from_the_upper_vacuum_eV": {"r²SCAN+rVV10": [-5.93, -4.45], "HSE06+rVV10": [-6.28, -4.33]}}, "top_of_the_path": {"height_A": -0.02, "nearest_neighbours_A": {"Mo": [2.17, 2.17, 2.17], "S": [2.37, 2.37, 2.38, 2.38]}, "guest_hirshfeld_moment_muB": 0.0, "guest_bader_charge_e": 0.27, "largest_move_of_a_sheet_atom_A": 0.37, "cell_moment_muB": {"r²SCAN+rVV10": 0.0, "HSE06+rVV10": 0.0, "rev-vdW-DF2": 0.0, "RPBE": 0.0}, "highest_filled_and_lowest_empty_level_from_the_upper_vacuum_eV": {"r²SCAN+rVV10": [-5.44, -4.76], "HSE06+rVV10": [-5.76, -4.61]}, "energy_of_bending_the_sheet_alone_eV": 3.55}, "path": {"about": "From above to below, in r²SCAN+rVV10, without the finer mesh. Energies count from the landing from above, and the images' include the smearing's entropy.", "steps": [{"minimum_eV": 0.0, "height_A": 2.36, "nearest_neighbours_A": {"O": [2.03], "S": [2.09, 2.09], "Mo": [2.42]}}, {"hop": "not climbed, as it looked far lower than the highest"}, {"minimum_eV": 0.11, "height_A": 2.03, "nearest_neighbours_A": {"O": [1.89], "S": [2.07, 2.07], "Mo": [2.67, 2.67, 2.91]}}, {"hop": "climbed", "top_eV": 3.73, "images_height_A": [2.03, 1.52, 0.67, -0.02, -0.61, -1.18, -1.75, -2.16], "images_eV": [0.11, 0.79, 2.14, 3.73, 2.24, 1.26, 0.2, -0.22], "images_cell_moment_muB": [0, 0, 0, 0, 0, 0, 0, 0]}, {"minimum_eV": -0.22, "height_A": -2.16, "nearest_neighbours_A": {"S": [2.06, 2.06, 2.06], "Mo": [2.8, 2.81, 2.83]}}, {"hop": "not climbed, as it looked far lower than the highest"}, {"minimum_eV": -0.5, "height_A": -2.52, "nearest_neighbours_A": {"S": [2.1, 2.1, 2.1], "Mo": [2.52]}}], "crosses_this_far_from_the_axis_A": 1.9, "higher_paths_tops_eV": [4.02, 4.02]}, "structures": {"about": "Cartesian positions in Å, from r²SCAN+rVV10, of the guest and of 24 of the sheet's atoms about its way.", "cell": [[14.276, 8.242, 0.0], [-14.276, 8.242, 0.0], [0.0, 0.0, 17.0]], "empty": ["Mo 3.16 -1.82 -0.02", "Mo 1.52 0.88 -0.08", "S 3.10 0.01 1.53", "S 3.17 0.01 -1.58", "Mo -1.52 0.88 -0.08", "O 0.00 0.00 1.00", "S 0.00 0.00 -1.73", "Mo -3.17 3.65 0.00", "S -1.55 2.68 1.53", "S -1.60 2.74 -1.58", "Mo 0.00 3.64 -0.02", "S 1.55 2.68 1.53", "S 1.60 2.74 -1.58", "S 0.00 5.46 1.56", "S 0.00 5.50 -1.55", "Mo 3.17 3.65 0.00", "Mo -3.16 -1.82 -0.02", "S -1.54 -2.68 1.53", "S -1.57 -2.75 -1.58", "Mo 0.00 -1.75 -0.08", "S 1.54 -2.68 1.53", "S 1.57 -2.75 -1.58", "S -3.10 0.01 1.53", "S -3.17 0.01 -1.58"], "landing_from_above": ["Ni -1.38 0.80 2.32", "Mo 3.16 -1.82 -0.03", "Mo 1.54 0.88 -0.07", "S 3.11 0.00 1.53", "S 3.17 0.01 -1.58", "Mo -1.53 0.88 -0.10", "O 0.01 0.00 1.07", "S 0.00 0.00 -1.71", "Mo -3.17 3.65 0.02", "S -1.54 2.75 1.60", "S -1.60 2.75 -1.58", "Mo 0.01 3.65 -0.03", "S 1.56 2.68 1.53", "S 1.60 2.74 -1.58", "S 0.01 5.48 1.55", "S 0.00 5.50 -1.56", "Mo 3.17 3.65 0.00", "Mo -3.16 -1.83 -0.03", "S -1.55 -2.69 1.52", "S -1.57 -2.75 -1.58", "Mo 0.00 -1.77 -0.07", "S 1.55 -2.69 1.53", "S 1.58 -2.75 -1.58", "S -3.15 -0.04 1.60", "S -3.18 0.01 -1.58"], "landing_from_below": ["Ni -1.63 0.94 -2.60", "Mo 3.16 -1.82 -0.02", "Mo 1.53 0.88 -0.08", "S 3.09 0.01 1.53", "S 3.18 0.01 -1.58", "Mo -1.52 0.88 -0.08", "O 0.00 0.00 0.98", "S 0.06 -0.03 -1.80", "Mo -3.18 3.65 0.00", "S -1.55 2.67 1.50", "S -1.60 2.81 -1.64", "Mo 0.01 3.65 -0.03", "S 1.55 2.68 1.52", "S 1.61 2.74 -1.59", "S 0.00 5.46 1.56", "S 0.01 5.51 -1.55", "Mo 3.17 3.65 0.00", "Mo -3.15 -1.84 -0.03", "S -1.54 -2.68 1.52", "S -1.57 -2.76 -1.59", "Mo 0.00 -1.76 -0.08", "S 1.54 -2.68 1.53", "S 1.58 -2.76 -1.58", "S -3.09 0.01 1.50", "S -3.23 -0.02 -1.64"], "top_of_the_path": ["Ni 0.00 1.85 -0.06", "Mo 3.24 -1.87 -0.03", "Mo 1.84 0.69 -0.07", "S 3.27 -0.09 1.60", "S 3.34 -0.09 -1.66", "Mo -1.84 0.69 -0.07", "O 0.00 -0.09 1.00", "S 0.00 -0.03 -1.69", "Mo -3.20 3.67 0.00", "S -1.59 2.69 1.48", "S -1.63 2.75 -1.54", "Mo 0.00 4.02 -0.02", "S 1.59 2.69 1.48", "S 1.63 2.75 -1.54", "S 0.00 5.66 1.63", "S 0.00 5.70 -1.62", "Mo 3.20 3.67 0.00", "Mo -3.24 -1.87 -0.03", "S -1.56 -2.69 1.53", "S -1.59 -2.76 -1.58", "Mo 0.00 -1.78 -0.07", "S 1.56 -2.69 1.53", "S 1.59 -2.76 -1.58", "S -3.27 -0.09 1.60", "S -3.34 -0.09 -1.66"]}, "run_times": ["relaxation with r²SCAN+rVV10 in our DFT code (3 atoms): 6 s on 8 vCPUs (AMD EPYC).", "starting structures, relaxed by the learned potential PET-MAD-S 1.6 (81 atoms): 47 s on 4 vCPUs (AMD EPYC).", "r²SCAN+rVV10 relaxations in our DFT code, with searches for lower electronic states, 14 runs (81 to 82 atoms): 110 to 528 s each on 16 vCPUs (AMD EPYC, Intel Xeon).", "a search for resting places and paths, by the learned potential PET-MAD-S 1.6 (82 atoms): 1,375 s on 8 vCPUs (AMD EPYC).", "r²SCAN+rVV10 climbing elastic band in our DFT code, with a search for lower electronic states at its top, 4 runs (82 atoms): 610 to 2,694 s each on 16 vCPUs (AMD EPYC).", "single points in our DFT code, with searches for lower electronic states, by r²SCAN+rVV10, rev-vdW-DF2, RPBE, 5 runs (1 to 82 atoms): 159 to 994 s each on 16 vCPUs (AMD EPYC).", "HSE06+rVV10 single point in our DFT code, started from r²SCAN+rVV10's, with searches for lower electronic states, 5 runs (1 to 82 atoms): 26 to 70 s each on one H200.", "single points in our DFT code, with searches for lower electronic states, by r²SCAN+rVV10 (81 atoms): 507 s on 16 vCPUs (AMD EPYC).", "r²SCAN+rVV10 relaxation of the solid metal in our DFT code (1 atoms): 16 s on 8 vCPUs (AMD EPYC)."]}